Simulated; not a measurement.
{"formula": "V3FeAs4", "space_group": "Pm", "property": "electric field gradients and quadrupole couplings", "method": {"name": "r²SCAN", "program": "dft", "known_error": "In our tests on 74 crystals, none a known magnet or with a U, 83 quadrupole couplings lay typically 10% from the measured ones, but small ones can be far off, and in four salts with nearly degenerate d orbitals Fe's Mössbauer splittings were mostly 1.6 to 3 times too large."}, "notes": ["The gradients are for atoms at rest. Vzz is the tensor's principal value of largest size. A coupling is the size of eQVzz/h, for the isotope's tabulated quadrupole moment Q (Stone, IAEA, INDC(NDS)-0833, 2021). A site's number counts its element's sites in the structure's order.", "The gradients are those of the magnetic state, whose order, uneven filling of the orbitals or slight distortion can give a site a gradient or an asymmetry that the structure's symmetry forbids. Where it makes a site's atoms differ, the largest is given. An NQR line leaves out the hyperfine field of that order, which would split it.", "The remaining notes are on the crystal's structure and ground state.", "r²SCAN puts the magnetic metals Cr, Fe and Co too low in energy beside many of their compounds, so one that has been made can seem unstable, most of all where that element is among its competing phases.", "r²SCAN can give a metal moments that are too large, or that the real one lacks, and can choose the wrong order.", "r²SCAN's large moments on V made several metals' volumes over 5% too large in our tests."], "caution": "Some of these results are doubtful; see the notes after them.", "structure": {"cell": {"a": 5.72, "b": 3.493, "c": 6.386, "beta": 90.27}, "sites": [["V", "1a", 0, 0, 0], ["V", "1a", 0.5021, 0, 0.0697], ["V", "1b", 0.5083, 0.5, 0.4928], ["Fe", "1b", 0.0098, 0.5, 0.5744], ["As", "1a", 0.2814, 0, 0.7002], ["As", "1a", 0.8, 0, 0.3624], ["As", "1b", 0.2152, 0.5, 0.2107], ["As", "1b", 0.7175, 0.5, 0.8531]], "relaxed_in": "r²SCAN", "starting_structure": "a calculated one from the Open Quantum Materials Database"}, "values": {"sites": {"V1": {"Vzz_1e21_V_per_m2": 2.72, "asymmetry": 0.26, "isotope": "51V", "quadrupole_coupling_size_MHz": 3.42, "highest_NQR_line_MHz": 0.728}, "V2": {"Vzz_1e21_V_per_m2": -2.42, "asymmetry": 0.96, "isotope": "51V", "quadrupole_coupling_size_MHz": 3.05, "highest_NQR_line_MHz": 0.588}, "V3": {"Vzz_1e21_V_per_m2": 2.86, "asymmetry": 0.43, "isotope": "51V", "quadrupole_coupling_size_MHz": 3.59, "highest_NQR_line_MHz": 0.755}, "Fe": {"Vzz_1e21_V_per_m2": 5.65, "asymmetry": 0.51}, "As1": {"Vzz_1e21_V_per_m2": -11.1, "asymmetry": 0.48, "Vzz_axis": "towards a neighbouring V", "isotope": "75As", "quadrupole_coupling_size_MHz": 83.3, "highest_NQR_line_MHz": 43.2}, "As2": {"Vzz_1e21_V_per_m2": -4.55, "asymmetry": 0.65, "Vzz_axis": "at 52° to its shortest bond (to Fe)", "isotope": "75As", "quadrupole_coupling_size_MHz": 34.2, "highest_NQR_line_MHz": 18.3}, "As3": {"Vzz_1e21_V_per_m2": 10.6, "asymmetry": 0.87, "Vzz_axis": "at 87° to its shortest bond (to V)", "isotope": "75As", "quadrupole_coupling_size_MHz": 79.5, "highest_NQR_line_MHz": 44.5}, "As4": {"Vzz_1e21_V_per_m2": -3.8, "asymmetry": 0.93, "Vzz_axis": "at 29° to its shortest bond (to Fe)", "isotope": "75As", "quadrupole_coupling_size_MHz": 28.6, "highest_NQR_line_MHz": 16.2}}}, "ground_state": {"method": "r²SCAN", "program": "dft", "energy_above_hull_meV_per_atom": 38, "magnetic_order": "antiferromagnetic"}, "notes_on_the_results": {"notes": ["By Löwdin's projections, As1's p orbital along the axis of Vzz holds 1.37 electrons, and the two across it 1.24 each on average; As2's p orbital along the axis of Vzz holds 1.33 electrons, and the two across it 1.26 each on average; As3's p orbital along the axis of Vzz holds 1.22 electrons, and the two across it 1.31 each on average. These counts move charge from anions to cations, so they compare only between sites with like neighbours, and to about 0.03 electron. In our tests an imbalance of under 0.2 electron followed the gradient poorly.", "At V1, V2, V3 and Fe, a coarser mesh of k-points may change the gradient by up to a quarter, or by 0.04 × 10²¹ V/m² where it is small.", "Where the asymmetry is near 1, Vzz's sign and axis say little.", "The remaining notes are on the crystal's structure and ground state.", "In its magnetic order, a distortion strains the crystal by up to 0.3% and shifts atoms by up to 0.03 Å, which is averaged out in the structure that is given."]}, "run_times": {"this_property": ["r²SCAN single point with electric field gradients, 2 runs (16 atoms, spin-polarised): 2.3 min (360 k-points) and 5.2 min (720 k-points) on 16 vCPUs (AMD EPYC).", "r²SCAN single point (16 atoms, 360 k-points, spin-polarised): 4.0 min on 16 vCPUs (Intel Xeon).", "Together these used 3.1 vCPU-hours."]}}